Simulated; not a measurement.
{"material": "monolayer PtTe₂ on Ti₃C₂Cl₂", "family": "contacts to monolayer semiconductors", "design": {"channel": "1T-PtTe2", "contact": "Ti3C2Cl2", "face": null}, "system": "monolayer PtTe₂ on Ti₃C₂Cl₂", "channel": "PtTe₂", "contact": "Ti₃C₂Cl₂", "contact_structure": "chlorine-ended MXene", "contact_face": "(0001)", "method": "One unstrained sheet on a slab of the contact, relaxed in r²SCAN+rVV10 by our DFT code, with 0.1 eV of Gaussian smearing, from a structure that the learned potential PET-MAD had chosen and relaxed. The free sheet's HSE06 band edges, with spin–orbit shifts from r²SCAN in VASP, are placed by the electrostatic potential at the sheet's innermost atoms. The values are the cells' weighted mean.", "check_against_measurements": {"summary": "Against published spectra of 18 monolayers on clean conductors (such as those of Bruix et al.), hole barriers were 0.20 eV off (root mean square, and 0.64 at worst), and the change from one channel to another 0.13 eV off, while three monolayer transistors' electron barriers (Xing et al. and Liu et al.) were 0.16 to 0.63 eV under the calculated ones. The change from one contact to another is much less sure: in those spectra it was 0.23 eV off, no better than predicting no change (0.20), and in devices, mostly of thicker flakes that were calculated as one sheet, it was 0.34 eV off against 0.42, a gain that rests on one laboratory's series, with only 5 of 14 large calculated changes measured at half their size or more. One more measured contact gave no result, as its relaxation didn't settle. A later comparison, with one spectrum each of MoSSe, WSSe, PtTe₂, phosphorene, arsenene and PbI₂ (such as that of Sakano et al.), was worse: their hole barriers were 0.38 eV off (0.73 for phosphorene), and a change of channel 0.41 eV, against 0.73 for predicting none. Beyond those, only the dichalcogenides of Mo and W, PtSe₂, InSe and GaSe were compared. The other properties, the metallic compounds and most of the other contacts weren't.", "properties": {"electron barrier": {"bar": "missed, with an error of 0.23 eV in a change of contact in spectra, against 0.20 for predicting no change, though it met the bar in devices and, over all the spectra, for a change of channel", "least_change_taken_as_resolved": "0.45 eV"}, "hole barrier": {"bar": "missed, with an error of 0.23 eV in a change of contact in spectra, against 0.20 for predicting no change, though it met the bar in devices and, over all the spectra, for a change of channel", "least_change_taken_as_resolved": "0.45 eV"}}, "failed": {"a barrier's change between two contacts, against spectra": "an error in a change of 0.23 eV, against a bar of 0.40 and 0.20 for predicting no change, though it beat that against devices"}}, "limits": "This is an ideal, clean and static contact to an undoped sheet, unlike a metal that is evaporated straight onto one. The free sheet's edges are moved rigidly, which leaves out the contact's screening of the gap and the mixing of their states. Barriers read from transistors can be far lower. Only pure Fe, Co and Ni have spin, and no charge density wave is looked for, though a contact's free top layer can relax into one. The sheet can shift one thin slab's work function by up to about 0.3 eV.", "definitions": "The electron barrier is the sheet's conduction edge less the Fermi level, and the hole barrier the Fermi level less its valence edge. The spacing is between the two facing planes of atoms. The work of separation parts the two without letting either relax.", "free_sheet": {"structure": "1T", "lattice_A": [3.959, 3.959], "ionisation_energy_eV": 4.578, "electron_affinity_eV": 3.926}, "values": {"electron_barrier_eV": 0.706, "hole_barrier_eV": -0.055, "work_function_of_slab_underside_eV": 4.529, "vacuum_level_change_on_adding_sheet_eV": 0.108, "rigid_work_of_separation_J_per_m2": 0.236, "spacing_between_outer_planes_A": 3.599}, "cells": [{"contact_thickness": "1 layer", "contact_strains": [-0.0086, -0.0086], "area_A2": 162.85, "weight": 0.815, "values": {"electron_barrier_eV": 0.666, "hole_barrier_eV": -0.015, "work_function_of_slab_underside_eV": 4.469, "vacuum_level_change_on_adding_sheet_eV": 0.128, "rigid_work_of_separation_J_per_m2": 0.239, "spacing_between_outer_planes_A": 3.6}, "largest_force_eV_per_A": 0.013, "structure_from_learned_potential": {"cell_A": [[0.0, 13.713, 0.0], [-11.876, -6.856, 0.0], [0.0, 0.0, 28.528]], "symbols": ["Te", "Pt", "Te", "Te", "Pt", "Te", "Te", "Pt", "Te", "Te", "Pt", "Te", "Te", "Pt", "Te", "Te", "Pt", "Te", "Te", "Pt", "Te", "Te", "Pt", "Te", "Te", "Pt", "Te", "Te", "Pt", "Te", "Te", "Pt", "Te", "Te", "Pt", "Te", "Cl", "Cl", "Cl", "Cl", "Cl", "Cl", "Cl", "Cl", "Cl", "Cl", "Cl", "Cl", "Cl", "Cl", "Cl", "Cl", "Cl", "Cl", "Cl", "Ti", "Ti", "Ti", "Ti", "Ti", "Ti", "Ti", "Ti", "Ti", "Ti", "Ti", "Ti", "Ti", "Ti", "Ti", "Ti", "Ti", "Ti", "Ti", "C", "C", "C", "C", "C", "C", "C", "C", "C", "C", "C", "C", "C", "C", "C", "C", "C", "C", "C", "Ti", "Ti", "Ti", "Ti", "Ti", "Ti", "Ti", "Ti", "Ti", "Ti", "Ti", "Ti", "Ti", "Ti", "Ti", "Ti", "Ti", "Ti", "Ti", "C", "C", "C", "C", "C", "C", "C", "C", "C", "C", "C", "C", "C", "C", "C", "C", "C", "C", "C", "Ti", "Ti", "Ti", "Ti", "Ti", "Ti", "Ti", "Ti", "Ti", "Ti", "Ti", "Ti", "Ti", "Ti", "Ti", "Ti", "Ti", "Ti", "Ti", "Cl", "Cl", "Cl", "Cl", "Cl", "Cl", "Cl", "Cl", "Cl", "Cl", "Cl", "Cl", "Cl", "Cl", "Cl", "Cl", "Cl", "Cl", "Cl"], "positions_A": [[-17.626, 1.512, 21.523], [-17.622, 3.797, 20.092], [-15.642, 2.65, 18.673], [-13.668, 1.519, 21.522], [-13.664, 3.802, 20.087], [-11.686, 2.662, 18.668], [-15.643, 4.944, 21.516], [-15.637, 7.231, 20.09], [-13.658, 6.086, 18.667], [-17.617, 8.369, 21.521], [-17.618, 10.657, 20.096], [-15.635, 9.52, 18.672], [-11.684, 4.943, 21.515], [-11.683, 7.23, 20.087], [-9.705, 6.084, 18.666], [-13.659, 8.374, 21.52], [-13.663, 10.662, 20.095], [-11.69, 9.516, 18.673], [-15.641, 11.8, 21.528], [-15.646, 14.085, 20.096], [-13.668, 12.948, 18.675], [-7.726, 4.938, 21.522], [-7.727, 7.223, 20.093], [-5.744, 6.08, 18.673], [-9.705, 8.371, 21.518], [-9.707, 10.658, 20.091], [-7.729, 9.503, 18.679], [-11.683, 11.804, 21.522], [-11.688, 14.091, 20.094], [-9.71, 12.949, 18.681], [-7.726, 11.799, 21.516], [-7.723, 14.087, 20.092], [-5.736, 12.939, 18.679], [-9.703, 15.23, 21.518], [-9.705, 17.514, 20.087], [-7.717, 16.377, 18.675], [-10.62, -3.968, 15.071], [-7.5, -3.602, 15.062], [-9.374, -1.087, 15.058], [-11.251, 1.434, 15.077], [-6.259, -0.723, 15.059], [-8.132, 1.796, 15.067], [-10.004, 4.325, 15.09], [-3.135, -0.361, 15.08], [-5.011, 2.16, 15.078], [-6.882, 4.689, 15.083], [-8.749, 7.222, 15.081], [-0.0, 0.001, 15.091], [-1.877, 2.522, 15.082], [-3.753, 5.049, 15.09], [-5.627, 7.584, 15.081], [-0.621, 5.407, 15.078], [-2.501, 7.939, 15.083], [-4.382, 10.471, 15.071], [-1.255, 10.825, 15.089], [-0.208, 1.803, 13.368], [-8.958, -4.691, 13.361], [-10.835, -2.166, 13.359], [-0.834, 7.216, 13.367], [-7.709, -1.804, 13.352], [-9.585, 0.722, 13.358], [-11.46, 3.248, 13.371], [-4.584, -1.442, 13.36], [-6.46, 1.084, 13.358], [-8.336, 3.61, 13.367], [-10.209, 6.135, 13.372], [-1.458, 12.631, 13.372], [-3.335, 1.444, 13.367], [-5.21, 3.971, 13.37], [-7.084, 6.497, 13.368], [-2.085, 4.33, 13.37], [-3.958, 6.856, 13.37], [-5.833, 9.384, 13.361], [-2.708, 9.744, 13.368], [-0.419, 3.605, 12.317], [-9.168, -2.89, 12.31], [-11.044, -0.363, 12.313], [-1.041, 9.021, 12.32], [-7.918, 0.0, 12.309], [-9.794, 2.527, 12.317], [-11.667, 5.051, 12.322], [-4.791, 0.361, 12.314], [-6.668, 2.888, 12.317], [-8.543, 5.412, 12.32], [-10.418, -5.777, 12.318], [-1.667, 0.72, 12.32], [-3.542, 3.247, 12.32], [-5.416, 5.773, 12.32], [-7.291, 8.297, 12.315], [-2.292, 6.132, 12.32], [-4.165, 8.658, 12.318], [-6.04, -2.528, 12.31], [-2.914, 11.547, 12.318], [-10.627, -3.97, 11.037], [-7.5, -3.609, 11.035], [-9.377, -1.081, 11.035], [-11.252, 1.446, 11.038], [-6.25, -0.719, 11.035], [-8.126, 1.808, 11.037], [-10.002, 4.333, 11.04], [-3.124, -0.359, 11.039], [-5.0, 2.168, 11.038], [-6.876, 4.694, 11.04], [-8.751, 7.217, 11.039], [-0.0, 0.001, 11.04], [-1.876, 2.527, 11.04], [-3.751, 5.054, 11.04], [-5.625, 7.578, 11.039], [-0.627, 5.414, 11.038], [-2.5, 7.94, 11.04], [-4.373, 10.466, 11.038], [-1.25, 10.828, 11.04], [-0.208, 1.804, 9.759], [-8.959, -4.691, 9.759], [-10.834, -2.165, 9.759], [-0.833, 7.217, 9.759], [-7.709, -1.804, 9.759], [-9.584, 0.722, 9.759], [-11.459, 3.248, 9.759], [-4.584, -1.444, 9.759], [-6.459, 1.083, 9.759], [-8.334, 3.609, 9.759], [-10.209, 6.135, 9.759], [-1.458, 12.63, 9.759], [-3.334, 1.444, 9.759], [-5.209, 3.97, 9.759], [-7.084, 6.496, 9.759], [-2.084, 4.33, 9.759], [-3.959, 6.856, 9.759], [-5.834, 9.383, 9.759], [-2.708, 9.743, 9.759], [-0.417, 3.609, 8.707], [-9.167, -2.887, 8.707], [-11.042, -0.361, 8.707], [-1.042, 9.022, 8.707], [-7.917, 0.0, 8.707], [-9.792, 2.526, 8.707], [-11.667, 5.052, 8.707], [-4.792, 0.361, 8.707], [-6.667, 2.887, 8.707], [-8.542, 5.413, 8.707], [-10.417, -5.774, 8.707], [-1.667, 0.722, 8.707], [-3.542, 3.248, 8.707], [-5.417, 5.774, 8.707], [-7.292, 8.3, 8.707], [-2.292, 6.135, 8.707], [-4.167, 8.661, 8.707], [-6.042, -2.526, 8.707], [-2.917, 11.548, 8.707], [-10.626, -3.97, 7.0], [-7.5, -3.609, 7.0], [-9.376, -1.083, 7.0], [-11.251, 1.444, 7.0], [-6.25, -0.722, 7.0], [-8.126, 1.804, 7.0], [-10.001, 4.33, 7.0], [-3.125, -0.361, 7.0], [-5.0, 2.165, 7.0], [-6.875, 4.691, 7.0], [-8.751, 7.217, 7.0], [0.0, 0.0, 7.0], [-1.875, 2.526, 7.0], [-3.75, 5.052, 7.0], [-5.625, 7.578, 7.0], [-0.625, 5.413, 7.0], [-2.5, 7.939, 7.0], [-4.375, 10.465, 7.0], [-1.25, 10.826, 7.0]]}, "structure_after_dft": {"cell_A": [[0.0, 13.713, 0.0], [-11.876, -6.856, 0.0], [0.0, 0.0, 28.528]], "symbols": ["Te", "Pt", "Te", "Te", "Pt", "Te", "Te", "Pt", "Te", "Te", "Pt", "Te", "Te", "Pt", "Te", "Te", "Pt", "Te", "Te", "Pt", "Te", "Te", "Pt", "Te", "Te", "Pt", "Te", "Te", "Pt", "Te", "Te", "Pt", "Te", "Te", "Pt", "Te", "Cl", "Cl", "Cl", "Cl", "Cl", "Cl", "Cl", "Cl", "Cl", "Cl", "Cl", "Cl", "Cl", "Cl", "Cl", "Cl", "Cl", "Cl", "Cl", "Ti", "Ti", "Ti", "Ti", "Ti", "Ti", "Ti", "Ti", "Ti", "Ti", "Ti", "Ti", "Ti", "Ti", "Ti", "Ti", "Ti", "Ti", "Ti", "C", "C", "C", "C", "C", "C", "C", "C", "C", "C", "C", "C", "C", "C", "C", "C", "C", "C", "C", "Ti", "Ti", "Ti", "Ti", "Ti", "Ti", "Ti", "Ti", "Ti", "Ti", "Ti", "Ti", "Ti", "Ti", "Ti", "Ti", "Ti", "Ti", "Ti", "C", "C", "C", "C", "C", "C", "C", "C", "C", "C", "C", "C", "C", "C", "C", "C", "C", "C", "C", "Ti", "Ti", "Ti", "Ti", "Ti", "Ti", "Ti", "Ti", "Ti", "Ti", "Ti", "Ti", "Ti", "Ti", "Ti", "Ti", "Ti", "Ti", "Ti", "Cl", "Cl", "Cl", "Cl", "Cl", "Cl", "Cl", "Cl", "Cl", "Cl", "Cl", "Cl", "Cl", "Cl", "Cl", "Cl", "Cl", "Cl", "Cl"], "positions_A": [[-17.632, 1.504, 21.46], [-17.629, 3.791, 20.055], [-15.65, 2.647, 18.648], [-13.675, 1.51, 21.46], [-13.671, 3.794, 20.052], [-11.693, 2.655, 18.646], [-15.649, 4.936, 21.457], [-15.646, 7.222, 20.051], [-13.666, 6.078, 18.643], [-17.624, 8.364, 21.458], [-17.627, 10.65, 20.054], [-15.645, 9.51, 18.646], [-11.692, 4.936, 21.457], [-11.691, 7.22, 20.052], [-9.714, 6.076, 18.645], [-13.668, 8.366, 21.458], [-13.67, 10.652, 20.053], [-11.695, 9.507, 18.649], [-15.649, 11.793, 21.461], [-15.652, 14.077, 20.054], [-13.674, 12.939, 18.648], [-7.732, 4.933, 21.459], [-7.734, 7.217, 20.054], [-5.754, 6.076, 18.646], [-9.713, 8.362, 21.459], [-9.714, 10.649, 20.056], [-7.736, 9.501, 18.655], [-11.693, 11.796, 21.46], [-11.694, 14.082, 20.055], [-9.716, 12.94, 18.658], [-7.733, 11.792, 21.459], [-7.732, 14.079, 20.056], [-5.749, 12.934, 18.656], [-9.713, 15.222, 21.459], [-9.712, 17.507, 20.053], [-7.73, 16.367, 18.651], [-10.616, -3.967, 15.044], [-7.497, -3.6, 15.03], [-9.37, -1.087, 15.026], [-11.247, 1.435, 15.049], [-6.258, -0.721, 15.027], [-8.129, 1.796, 15.039], [-10.0, 4.326, 15.06], [-3.133, -0.358, 15.055], [-5.008, 2.162, 15.048], [-6.877, 4.69, 15.056], [-8.745, 7.223, 15.055], [0.002, 0.002, 15.063], [-1.874, 2.526, 15.058], [-3.75, 5.052, 15.059], [-5.625, 7.586, 15.052], [-0.617, 5.409, 15.049], [-2.499, 7.94, 15.058], [-4.38, 10.473, 15.044], [-1.252, 10.826, 15.062], [-0.208, 1.804, 13.348], [-8.957, -4.69, 13.34], [-10.833, -2.166, 13.337], [-0.832, 7.216, 13.345], [-7.708, -1.804, 13.329], [-9.584, 0.721, 13.336], [-11.459, 3.247, 13.349], [-4.584, -1.442, 13.339], [-6.46, 1.083, 13.336], [-8.334, 3.609, 13.346], [-10.208, 6.136, 13.351], [-1.459, 12.631, 13.351], [-3.335, 1.444, 13.347], [-5.209, 3.97, 13.347], [-7.083, 6.497, 13.347], [-2.083, 4.33, 13.348], [-3.958, 6.857, 13.348], [-5.833, 9.384, 13.339], [-2.708, 9.744, 13.348], [-0.418, 3.607, 12.313], [-9.168, -2.889, 12.304], [-11.044, -0.361, 12.308], [-1.041, 9.022, 12.316], [-7.918, 0.002, 12.303], [-9.794, 2.528, 12.312], [-11.667, 5.053, 12.319], [-4.791, 0.363, 12.309], [-6.668, 2.89, 12.312], [-8.542, 5.414, 12.316], [-10.418, -5.776, 12.315], [-1.667, 0.721, 12.317], [-3.542, 3.248, 12.316], [-5.416, 5.775, 12.316], [-7.291, 8.299, 12.311], [-2.292, 6.134, 12.316], [-4.164, 8.661, 12.314], [-6.039, -2.526, 12.305], [-2.914, 11.548, 12.314], [-10.627, -3.971, 11.042], [-7.5, -3.61, 11.039], [-9.377, -1.082, 11.038], [-11.252, 1.445, 11.043], [-6.249, -0.721, 11.039], [-8.126, 1.806, 11.041], [-10.001, 4.332, 11.045], [-3.123, -0.36, 11.044], [-5.0, 2.167, 11.043], [-6.875, 4.692, 11.045], [-8.751, 7.216, 11.044], [0.0, -0.001, 11.046], [-1.875, 2.526, 11.045], [-3.75, 5.052, 11.045], [-5.624, 7.578, 11.044], [-0.626, 5.413, 11.043], [-2.5, 7.939, 11.045], [-4.373, 10.465, 11.042], [-1.249, 10.827, 11.046], [-0.208, 1.804, 9.772], [-8.959, -4.691, 9.772], [-10.834, -2.165, 9.772], [-0.833, 7.217, 9.772], [-7.709, -1.804, 9.772], [-9.584, 0.722, 9.772], [-11.459, 3.248, 9.772], [-4.584, -1.444, 9.772], [-6.459, 1.083, 9.772], [-8.334, 3.609, 9.772], [-10.209, 6.135, 9.772], [-1.458, 12.63, 9.772], [-3.334, 1.444, 9.772], [-5.209, 3.97, 9.772], [-7.084, 6.496, 9.772], [-2.084, 4.33, 9.772], [-3.959, 6.856, 9.772], [-5.834, 9.383, 9.772], [-2.708, 9.743, 9.772], [-0.417, 3.609, 8.742], [-9.167, -2.887, 8.742], [-11.042, -0.361, 8.742], [-1.042, 9.022, 8.742], [-7.917, 0.0, 8.742], [-9.792, 2.526, 8.742], [-11.667, 5.052, 8.742], [-4.792, 0.361, 8.742], [-6.667, 2.887, 8.742], [-8.542, 5.413, 8.742], [-10.417, -5.774, 8.742], [-1.667, 0.722, 8.742], [-3.542, 3.248, 8.742], [-5.417, 5.774, 8.742], [-7.292, 8.3, 8.742], [-2.292, 6.135, 8.742], [-4.167, 8.661, 8.742], [-6.042, -2.526, 8.742], [-2.917, 11.548, 8.742], [-10.626, -3.97, 7.037], [-7.5, -3.609, 7.037], [-9.376, -1.083, 7.037], [-11.251, 1.444, 7.037], [-6.25, -0.722, 7.037], [-8.126, 1.804, 7.037], [-10.001, 4.33, 7.037], [-3.125, -0.361, 7.037], [-5.0, 2.165, 7.037], [-6.875, 4.691, 7.037], [-8.751, 7.217, 7.037], [0.0, 0.0, 7.037], [-1.875, 2.526, 7.037], [-3.75, 5.052, 7.037], [-5.625, 7.578, 7.037], [-0.625, 5.413, 7.037], [-2.5, 7.939, 7.037], [-4.375, 10.465, 7.037], [-1.25, 10.826, 7.037]]}}, {"contact_thickness": "1 layer", "contact_strains": [0.038, 0.038], "area_A2": 122.14, "weight": 0.185, "values": {"electron_barrier_eV": 0.886, "hole_barrier_eV": -0.235, "work_function_of_slab_underside_eV": 4.792, "vacuum_level_change_on_adding_sheet_eV": 0.023, "rigid_work_of_separation_J_per_m2": 0.225, "spacing_between_outer_planes_A": 3.594}, "largest_force_eV_per_A": 0.004, "structure_from_learned_potential": {"cell_A": [[11.876, 0.0, 0.0], [-5.938, 10.285, 0.0], [0.0, 0.0, 28.296]], "symbols": ["Te", "Pt", "Te", "Te", "Pt", "Te", "Te", "Pt", "Te", "Te", "Pt", "Te", "Te", "Pt", "Te", "Te", "Pt", "Te", "Te", "Pt", "Te", "Te", "Pt", "Te", "Te", "Pt", "Te", "Cl", "Cl", "Cl", "Cl", "Cl", "Cl", "Cl", "Cl", "Cl", "Cl", "Cl", "Cl", "Cl", "Ti", "Ti", "Ti", "Ti", "Ti", "Ti", "Ti", "Ti", "Ti", "Ti", "Ti", "Ti", "Ti", "C", "C", "C", "C", "C", "C", "C", "C", "C", "C", "C", "C", "C", "Ti", "Ti", "Ti", "Ti", "Ti", "Ti", "Ti", "Ti", "Ti", "Ti", "Ti", "Ti", "Ti", "C", "C", "C", "C", "C", "C", "C", "C", "C", "C", "C", "C", "C", "Ti", "Ti", "Ti", "Ti", "Ti", "Ti", "Ti", "Ti", "Ti", "Ti", "Ti", "Ti", "Ti", "Cl", "Cl", "Cl", "Cl", "Cl", "Cl", "Cl", "Cl", "Cl", "Cl", "Cl", "Cl", "Cl"], "positions_A": [[-0.394, 1.272, 21.292], [-0.392, 3.56, 19.866], [1.59, 2.409, 18.448], [-2.371, 4.702, 21.292], [-2.37, 6.989, 19.865], [-0.383, 5.847, 18.448], [-4.35, 8.126, 21.294], [-4.354, 10.412, 19.865], [-2.372, 9.272, 18.443], [3.56, 1.274, 21.294], [3.562, 3.561, 19.866], [5.539, 2.424, 18.447], [1.585, 4.705, 21.295], [1.587, 6.991, 19.866], [3.566, 5.845, 18.444], [-0.392, 8.134, 21.293], [-0.397, 10.42, 19.865], [1.58, 9.276, 18.447], [7.521, 1.277, 21.293], [7.521, 3.564, 19.867], [9.502, 2.418, 18.456], [5.541, 4.701, 21.296], [5.544, 6.987, 19.867], [7.526, 5.851, 18.448], [3.566, 8.131, 21.296], [3.562, 10.416, 19.867], [5.54, 9.265, 18.448], [-0.003, 0.006, 14.851], [3.192, 0.792, 14.863], [0.902, 3.168, 14.85], [-1.386, 5.53, 14.851], [-3.663, 7.907, 14.862], [6.397, 1.572, 14.854], [4.105, 3.95, 14.864], [1.818, 6.327, 14.864], [-0.462, 8.696, 14.863], [9.588, 2.369, 14.836], [7.301, 4.734, 14.852], [5.022, 7.117, 14.865], [2.744, 9.491, 14.852], [4.567, 8.963, 13.181], [-4.112, 9.756, 13.182], [-0.458, 1.844, 13.175], [9.132, 4.217, 13.175], [6.849, 6.591, 13.183], [5.023, 0.26, 13.183], [2.74, 2.635, 13.183], [0.454, 5.009, 13.18], [-1.83, 7.382, 13.182], [8.22, 1.051, 13.176], [5.936, 3.424, 13.181], [3.652, 5.799, 13.186], [1.368, 8.172, 13.183], [10.048, 0.522, 12.182], [1.371, 1.316, 12.185], [-0.914, 3.69, 12.182], [-3.2, 6.064, 12.185], [6.394, 8.435, 12.187], [4.566, 2.105, 12.187], [2.283, 4.481, 12.187], [-0.002, 6.854, 12.187], [-2.285, 9.227, 12.187], [7.762, 2.897, 12.183], [5.479, 5.271, 12.188], [3.196, 7.643, 12.188], [0.911, 10.016, 12.186], [-0.002, -0.002, 10.926], [3.195, 0.789, 10.928], [0.912, 3.164, 10.926], [-1.373, 5.537, 10.926], [-3.657, 7.91, 10.928], [6.391, 1.58, 10.926], [4.108, 3.954, 10.928], [1.825, 6.327, 10.928], [-0.459, 8.7, 10.928], [9.589, 2.371, 10.923], [7.304, 4.745, 10.926], [5.022, 7.118, 10.928], [2.738, 9.49, 10.926], [4.568, 8.966, 9.669], [-4.111, 9.757, 9.669], [-0.457, 1.846, 9.669], [9.135, 4.219, 9.669], [6.851, 6.593, 9.669], [5.024, 0.264, 9.669], [2.741, 2.637, 9.669], [0.457, 5.01, 9.669], [-1.827, 7.384, 9.669], [8.222, 1.055, 9.669], [5.938, 3.428, 9.669], [3.654, 5.802, 9.669], [1.37, 8.175, 9.669], [10.049, 0.527, 8.666], [1.37, 1.319, 8.666], [-0.914, 3.692, 8.666], [-3.197, 6.065, 8.666], [6.395, 8.439, 8.666], [4.568, 2.11, 8.666], [2.284, 4.483, 8.666], [0.0, 6.856, 8.666], [-2.284, 9.23, 8.666], [7.765, 2.901, 8.666], [5.481, 5.274, 8.666], [3.197, 7.648, 8.666], [0.914, 10.021, 8.666], [0.0, 0.0, 7.0], [3.197, 0.791, 7.0], [0.914, 3.164, 7.0], [-1.37, 5.538, 7.0], [-3.654, 7.911, 7.0], [6.395, 1.582, 7.0], [4.111, 3.956, 7.0], [1.827, 6.329, 7.0], [-0.457, 8.702, 7.0], [9.592, 2.373, 7.0], [7.308, 4.747, 7.0], [5.024, 7.12, 7.0], [2.741, 9.494, 7.0]]}, "structure_after_dft": {"cell_A": [[11.876, 0.0, 0.0], [-5.938, 10.285, 0.0], [0.0, 0.0, 28.296]], "symbols": ["Te", "Pt", "Te", "Te", "Pt", "Te", "Te", "Pt", "Te", "Te", "Pt", "Te", "Te", "Pt", "Te", "Te", "Pt", "Te", "Te", "Pt", "Te", "Te", "Pt", "Te", "Te", "Pt", "Te", "Cl", "Cl", "Cl", "Cl", "Cl", "Cl", "Cl", "Cl", "Cl", "Cl", "Cl", "Cl", "Cl", "Ti", "Ti", "Ti", "Ti", "Ti", "Ti", "Ti", "Ti", "Ti", "Ti", "Ti", "Ti", "Ti", "C", "C", "C", "C", "C", "C", "C", "C", "C", "C", "C", "C", "C", "Ti", "Ti", "Ti", "Ti", "Ti", "Ti", "Ti", "Ti", "Ti", "Ti", "Ti", "Ti", "Ti", "C", "C", "C", "C", "C", "C", "C", "C", "C", "C", "C", "C", "C", "Ti", "Ti", "Ti", "Ti", "Ti", "Ti", "Ti", "Ti", "Ti", "Ti", "Ti", "Ti", "Ti", "Cl", "Cl", "Cl", "Cl", "Cl", "Cl", "Cl", "Cl", "Cl", "Cl", "Cl", "Cl", "Cl"], "positions_A": [[-0.399, 1.262, 21.243], [-0.398, 3.552, 19.841], [1.581, 2.405, 18.433], [-2.379, 4.698, 21.242], [-2.377, 6.981, 19.832], [-0.39, 5.837, 18.433], [-4.356, 8.12, 21.24], [-4.36, 10.404, 19.832], [-2.38, 9.265, 18.421], [3.554, 1.264, 21.239], [3.556, 3.553, 19.839], [5.532, 2.419, 18.43], [1.579, 4.697, 21.247], [1.581, 6.982, 19.839], [3.559, 5.838, 18.43], [-0.4, 8.128, 21.239], [-0.404, 10.411, 19.83], [1.575, 9.266, 18.43], [7.511, 1.267, 21.242], [7.514, 3.556, 19.84], [9.494, 2.41, 18.445], [5.534, 4.695, 21.247], [5.536, 6.979, 19.84], [7.516, 5.842, 18.432], [3.559, 8.122, 21.248], [3.555, 10.407, 19.84], [5.53, 9.257, 18.432], [0.004, 0.011, 14.832], [3.197, 0.796, 14.846], [0.905, 3.173, 14.83], [-1.382, 5.534, 14.83], [-3.657, 7.909, 14.846], [6.404, 1.575, 14.835], [4.109, 3.954, 14.848], [1.823, 6.332, 14.847], [-0.455, 8.7, 14.847], [9.594, 2.373, 14.812], [7.307, 4.734, 14.834], [5.028, 7.121, 14.849], [2.752, 9.497, 14.835], [4.57, 8.967, 13.172], [-4.11, 9.758, 13.174], [-0.456, 1.848, 13.164], [9.134, 4.219, 13.164], [6.851, 6.592, 13.175], [5.025, 0.263, 13.175], [2.74, 2.638, 13.174], [0.455, 5.012, 13.17], [-1.828, 7.384, 13.174], [8.223, 1.054, 13.165], [5.938, 3.426, 13.172], [3.654, 5.802, 13.178], [1.371, 8.175, 13.175], [10.051, 0.526, 12.179], [1.373, 1.319, 12.182], [-0.913, 3.694, 12.178], [-3.199, 6.068, 12.183], [6.396, 8.439, 12.186], [4.567, 2.108, 12.186], [2.285, 4.485, 12.186], [-0.001, 6.858, 12.185], [-2.284, 9.23, 12.186], [7.762, 2.9, 12.179], [5.48, 5.274, 12.187], [3.198, 7.647, 12.187], [0.913, 10.018, 12.184], [0.001, -0.001, 10.93], [3.198, 0.791, 10.932], [0.915, 3.166, 10.929], [-1.37, 5.54, 10.929], [-3.654, 7.911, 10.932], [6.393, 1.582, 10.93], [4.11, 3.956, 10.932], [1.828, 6.33, 10.932], [-0.457, 8.702, 10.932], [9.592, 2.373, 10.927], [7.306, 4.747, 10.93], [5.024, 7.119, 10.932], [2.741, 9.492, 10.93], [4.568, 8.966, 9.677], [-4.111, 9.757, 9.677], [-0.457, 1.846, 9.677], [9.135, 4.219, 9.677], [6.851, 6.593, 9.677], [5.024, 0.264, 9.677], [2.741, 2.637, 9.677], [0.457, 5.01, 9.677], [-1.827, 7.384, 9.677], [8.222, 1.055, 9.677], [5.938, 3.428, 9.677], [3.654, 5.802, 9.677], [1.37, 8.175, 9.677], [10.049, 0.527, 8.689], [1.37, 1.319, 8.689], [-0.914, 3.692, 8.689], [-3.197, 6.065, 8.689], [6.395, 8.439, 8.689], [4.568, 2.11, 8.689], [2.284, 4.483, 8.689], [0.0, 6.856, 8.689], [-2.284, 9.23, 8.689], [7.765, 2.901, 8.689], [5.481, 5.274, 8.689], [3.197, 7.648, 8.689], [0.914, 10.021, 8.689], [0.0, 0.0, 7.024], [3.197, 0.791, 7.024], [0.914, 3.164, 7.024], [-1.37, 5.538, 7.024], [-3.654, 7.911, 7.024], [6.395, 1.582, 7.024], [4.111, 3.956, 7.024], [1.827, 6.329, 7.024], [-0.457, 8.702, 7.024], [9.592, 2.373, 7.024], [7.308, 4.747, 7.024], [5.024, 7.12, 7.024], [2.741, 9.494, 7.024]]}}], "run_times": ["starting structure from the learned potential PET-MAD, 2 runs (118 to 169 atoms): 44 to 53 s each on 16 vCPUs (AMD EPYC).", "r²SCAN+rVV10 relaxation in our DFT code, 2 runs (118 to 169 atoms): 505 to 1,391 s each on 60 vCPUs (Intel Xeon).", "r²SCAN+rVV10 single point in our DFT code, 2 runs (118 to 169 atoms): 127 to 443 s each on 60 vCPUs (AMD EPYC, Intel Xeon).", "r²SCAN+rVV10 single points on the whole and its two parts in our DFT code, 2 runs (118 to 169 atoms): 94 to 311 s each on 60 vCPUs (AMD EPYC, Intel Xeon)."]}